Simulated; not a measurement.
{"formula": "AuHf4S8", "space_group": "F-43m", "property": "optical response and colour of a metal", "method": {"name": "r²SCAN", "program": "dft", "known_error": "In our tests on 21 metals, its reflectance near 633 nm missed the measured one by 4 percentage points in the median, but by 19 to 28 in copper, TiN and AuAl₂, and in an earlier test by 38 in VN."}, "notes": ["The spectrum is that of independent particles, without local fields or spin–orbit coupling. The free electrons' damping isn't calculated, but taken as 0.1 eV. The transitions between bands are smeared by 0.1 eV, and their lifetimes, which would smooth peaks and dips, are left out.", "A reflectance is a flat surface's at normal incidence, and the colour is that of its mirror reflection in daylight. They and ε are means over polarisations. The film is free-standing and has that mean ε, and the sunlight is AM1.5G. The sphere is far smaller than the wavelength, and a value for a range is a mean over photon energy.", "The lowest plasmon is taken as the first energy at which ε₁ rises through zero with an ε₂ under 2, or under 5 if that zero is sharp. The strongest peak of energy loss can lie far higher."], "values": {"unscreened_plasma_energy_of_free_electrons_eV": 2.42, "lowest_plasmon_eV": 0.83, "interband_onset_eV": null, "width_of_clear_window_above_plasmon_eV": 0.47, "reflectance_percent": {"450 nm": 39, "550 nm": 32, "633 nm": 27, "650 nm": 26}, "permittivity_at_633_nm": {"ε1": 9.7, "ε2": 1.5}, "interband_ε2": {"0.5 eV": 0.91, "0.75 eV": 0.38, "1 eV": 0.66, "1.25 eV": 0.86, "1.5 eV": 1.1, "2 eV": 1.5, "3 eV": 7.6, "5 eV": 3.9}, "colour_CIELAB": {"L*": 64, "a*": -6, "b*": -8, "C*": 10}, "sunlight_absorbed_by_an_opaque_piece_percent": 71, "daylight_through_a_10_nm_film_percent": 57, "absorption_of_a_small_sphere_in_water_um2_per_um3": {"400 to 700 nm": 8.0, "700 to 1350 nm": 2.1}, "mean_interband_ε2_from_800_to_2500_nm": 0.75}, "structure": {"cell": {"a": 10.5}, "sites": [["Au", "4a", 0, 0, 0], ["Hf", "16e", 0.3781, 0.3781, 0.3781], ["S", "16e", 0.1338, 0.1338, 0.1338], ["S", "16e", 0.6202, 0.6202, 0.6202]], "relaxed_in": "r²SCAN", "starting_structure": "a guess, made by putting other elements into a structure that a learned potential had relaxed, and scaling its cell"}, "ground_state": {"method": "r²SCAN", "program": "dft", "energy_above_hull_meV_per_atom": 98, "magnetic_order": "none"}, "notes_on_the_results": {"notes": ["With the transitions between bands, the lowest plasmon lies at 0.83 eV, where the mean ε₁ rises through zero and ε₂, with the free electrons' part, is 1.3.", "Up to 8 eV, the mean ε₂ of the transitions between bands has local peaks of 13 at 2.7 eV and 7.8 at 7.1 eV. It is already over 1 at 0.3 eV, the lowest energy that is looked at, so no onset is given. But it falls under 1 higher up. Counting only energies below 5 eV, it stays there longest from 0.48 eV, and that stretch ends at 1.31 eV. It stays under 1 from the plasmon up to 1.31 eV, which is a clear window of 0.47 eV.", "Between 0.5 and 5 eV, a small sphere of it in water absorbs with its most prominent peak at 0.73 eV, where its cross-section for each volume is 39 μm² per μm³ and ε is −3.1 + 1.9i. The sphere's plasmon needs ε₁ near −3.5 and a small ε₂.", "The remaining notes are on the crystal's structure and ground state.", "The ground state's Fermi level lies about 0.7 eV above a gap of about 0.7 eV, with 1 electron between them for every 13 atoms."]}, "run_times": {"this_property": ["r²SCAN single point with independent-particle optics (13 atoms, 6×6×6 k-mesh, 190 bands, k·p interpolation between the k-points): 2.6 min on 4 vCPUs (Intel Xeon)."]}}